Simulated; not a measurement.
{"title": "Selective deposition: binding and first reactions of RuCp₂ [bis(cyclopentadienyl)ruthenium] on β-Si₃N₄(0001) with 6.0 OH and 6.0 NH per nm²", "notation": "A star marks what is bound to the surface. Cp is cyclopentadienyl.", "series": [{"series": "Selective deposition: RuCp₂ [bis(cyclopentadienyl)ruthenium] on each surface", "what_changes": "the surface"}, {"series": "Selective deposition: each precursor on β-Si₃N₄(0001) with 6.0 OH and 6.0 NH per nm²", "what_changes": "the precursor"}], "method": {"slab": "The slab was cut from the bulk crystal, with five atomic planes. Its lowest layers are held at the bulk's places, and their cut bonds are capped with H. Its top was annealed with the learned potential PET-MAD-S 1.6, and r²SCAN+rVV10 then chose among several forms. For this record DFT relaxed all but the 60 held atoms of the slab's 150 (Si₄₅N₆₀H₃₆O₉), in a periodic cell of 13.16 by 13.16 Å at 120° (1.50 nm²) that is 30 Å high.", "dft": "Plane-wave PAW DFT, with a cutoff of 540 eV (around which the plane waves fade out), the Γ point alone, Gaussian smearing of 0.01 eV and a dipole correction. Each gas is one molecule in a box, at the same cutoff. Structures were converged on r²SCAN+rVV10's own forces, to 0.03 eV/Å unless a doubt says otherwise, by our optimiser, in which a learned potential only chooses the next point. Each energy is then a single point with a search for lower electronic states, magnetic ones included. The values in HSE06-D3(BJ), optB88-vdW, rev-vdW-DF2 and ωB97M-V are such single points on r²SCAN+rVV10's structures, and not those methods' own minima or saddles.", "search_for_poses": "Poses of the whole molecule were proposed by the learned potential PET-MAD-S 1.6.0 and another learned potential, from 240 starts and by brief heating. DFT relaxed 7 of the lowest. The bound state is the lowest that stayed whole, of those and of the reactions' own starts, and a lower one may exist.", "search_for_reactions": "The sorts of reaction were chosen by rule, from the molecule's groups and the face's sites. Each was searched with the potential PET-MAD (PET-MAD-S 1.6, learned from r²SCAN without spin), with D3(BJ) added, from many docked starts at a few sites of each kind and from the lowest poses, by climbing from half-made bonds and by driving them. A second search with a learned potential proposed further paths. DFT followed the likeliest paths of the likeliest sorts, going by their tops and by how firmly their products are held. A product is its own path's, and a lower one may lie at another site. A saddle has a negative curvature in DFT, and was followed down on both sides. No barrier was searched for between the gas, the bound state and a path's own start. A lower path, or another reaction altogether, may exist.", "warnings": "The optimiser's points go through the program's interface for dynamics, which can warn of a trajectory's energy whenever the search jumps to an unrelated structure. A real change of electronic state at a given structure shows against its single point, and is then listed as a doubt.", "states": "All of these are r²SCAN+rVV10's, unless a key names another method. An atom's number is its place in the cell, and a bonded neighbour is any atom within about 1.3 times the sum of the covalent radii, which at a saddle can be a mere contact. Energies count from the surface before the step, with any arriving gas far away. An imaginary wavenumber is from DFT's curvature along a direction that the optimiser's model gave, so its size is a lower limit. A slab's gap and edges are those of the whole thin slab at its k-points, surface states and underside included, so they aren't the material's own. Where a molecule has no bound empty level, its LUMO is a state of its box. The dipole is the whole cell's, and is positive where its positive end is on top. Lists of vibrations hold the other atoms still, and so can give a smaller imaginary one. Positions are those of the molecule and the atoms that hold it, with the vacuum along +z."}, "known_errors": ["This method's transition states missed our check against measurements: r²SCAN+rVV10 put 18 of 19, mostly of small molecules on silicon and metals, lower against the gas than experiments do, and was off by 0.38 eV on average (76% of their mean size, or 3.7 decades in a rate at 250 °C), and rev-vdW-DF2 by 0.30 eV (59%). A second check judged r²SCAN+rVV10's mean errors by pass marks that we fixed beforehand. Its measurements are mostly of small molecules, and its desorptions mostly of weakly bound ones, near 200 K. The 55 free-energy barriers to desorption from metals were 22% off, mostly too high, which passes, but is no better than guessing one value for all (rev-vdW-DF2 was 30% off, mostly too low, and misses). Without Au and Ag r²SCAN+rVV10's error is 32%, which would miss. The 31 on bare oxides and graphite were 18% off, which passes (rev-vdW-DF2 was 29% off, and misses). The 20 prefactors of desorption were 1.5 decades off, mostly too high, which only just passes, but is no better than guessing one value for all. The 16 free-energy barriers to a first reaction on metals were 26% off, mostly too low, which misses (rev-vdW-DF2 was 26% off, mostly too low, and misses). The 14 free-energy barriers to a layer's decomposition on metals were 51% off, mostly too high, which misses, and is no better than guessing one value for all (rev-vdW-DF2 was 50% off, and misses). The worst was four times too high, in a perfect layer that left its fragments no free site, and 3 more layers gave no value. The 10 chances that a precursor reacts at a collision were 4.2 decades off, too high in 8, which misses, and is no better than guessing one value for all (rev-vdW-DF2 was 4.0 decades off, too high in 8, and misses). About half of those references are our estimates from the dose that saturates a face, whereas the calculation is for its best site. The 12 chances that H₂ or CH₄ reacts at a collision with a metal were 1.6 decades off, too high in 12, which passes (rev-vdW-DF2 was 1.0 decades off, too high in 10, and passes). The 43 full layers' densities were 27% off, which misses. On metals the outcome was right for 42 of 43 molecules that react on heating, and 18 of 27 that leave whole, which misses. Another 5 of its slowest cases hadn't ended. No rate was checked for a precursor of Mo, Ru or Hf, on a native oxide, or for any precursor on a layer.", "In r²SCAN+rVV10, 39 bound states moved by 0.02 eV on average (1% of the binding), and by 0.2 eV at most. The tops of 34 fastest reactions moved by 0.11 eV (11% of the barrier): four were lower by 0.1 to 0.5 eV, and three were higher, the worst by 0.8 and 1.2 eV. Once a slower reaction's top fell by 0.5 eV, which made it the fastest. Both searches share their potentials and their rules for sites, so they can miss the same path.", "Outside the rates, energies are electronic ones, extrapolated to no smearing, with no zero-point, thermal or entropy terms and no spin–orbit coupling. They hold for this slab and coverage, and the slab's size wasn't varied for this case.", "The face is one ideal slab, without steps, defects or impurities other than any that its description names, and it carries one such molecule in each cell.", "These are calculated steps on ideal slabs, and no forecast of whether or where a film grows, even where the methods agree. A rule that we built on such steps called 22 of 50 published cases of selective deposition rightly (44%), where always saying “no selectivity” gets 25.", "The hydroxylated Si₃N₄ slab isn't in its lowest form. The values here count from the slab as it was prepared, unless they say otherwise."], "binding": {"value": {"quantity": "adsorption energy, which is negative where it binds. With its sign turned it's the barrier to desorption, if none lies in the way of adsorption", "eV": {"r²SCAN+rVV10": -0.68, "HSE06-D3(BJ)": -0.71, "optB88-vdW": -0.76, "rev-vdW-DF2": -0.55, "ωB97M-V": -0.76}, "agreement": "The slab's 5 methods with dispersion agree on the sign, and span 0.21 eV, or 31% of r²SCAN+rVV10's value."}, "relaxed_poses_above_the_lowest_in_r²SCAN+rVV10_eV": "0.00, 0.02, 0.02, 0.16, 0.16, 0.17, 0.18. These are the relaxations' own energies, before any search for a lower magnetic state.", "held_by": "no bond or hydrogen bond, going by distances", "shortest_distances_Å": {"its Ru to the face's H": 2.59}, "states": {"the surface alone": {"bonded_neighbours_Å": {"H149": "O146 0.97"}, "bader_charges_e": {"H149": 0.61}, "gap_eV": {"r²SCAN+rVV10": 4.69, "HSE06-D3(BJ)": 5.07}, "band_edges_from_the_vacuum_eV": {"r²SCAN+rVV10": {"highest_filled": -6.61, "lowest_empty": -1.92}, "HSE06-D3(BJ)": {"highest_filled": -7.25, "lowest_empty": -2.17}}, "dipole_e_Å": -1.2}, "the free molecule": {"bonded_neighbours_Å": {"Ru151": "10 C at 2.18 to 2.18", "C163": "H168 1.08, C164 1.43, C162 1.43, Ru151 2.18"}, "bader_charges_e": {"Ru151": 0.66, "C163": -0.11}, "homo_lumo_gap_eV": {"r²SCAN+rVV10": 4.29, "HSE06-D3(BJ)": 5.16}}, "the bound molecule": {"bonded_neighbours_Å": {"H149": "O146 0.98", "Ru151": "10 C at 2.17 to 2.21", "C163": "H168 1.08, C164 1.43, C162 1.43, Ru151 2.21"}, "bader_charges_e": {"H149": 0.61, "Ru151": 0.64, "C163": -0.13, "sum over the atoms from the gas": 0.07}, "gap_eV": {"r²SCAN+rVV10": 4.13, "HSE06-D3(BJ)": 4.62}, "dipole_e_Å": -0.41}}, "vibrations": {"method": "r²SCAN+rVV10, harmonic, with imaginary wavenumbers written as negative", "moving_atoms": "C10H10Ru", "zero_point_energy_less_the_reactants_eV": 0.04, "wavenumbers_per_cm": [3246, 3240, 3233, 3230, 3224, 3222, 3218, 3215, 3210, 3199, 1437, 1435, 1432, 1429, 1387, 1381, 1369, 1363, 1271, 1270, 1123, 1119, 1074, 1070, 1064, 1061, 1022, 1015, 1010, 1004, 938, 924, 909, 899, 877, 863, 853, 849, 845, 842, 828, 825, 822, 817, 617, 614, 595, 592, 445, 443, 396, 392, 384, 333, 176, 158, 100, 88, 62, 52, 45, 27, 19]}, "positions_Å": "O146 6.71 1.42 14.28; H149 6.85 0.96 15.13; Ru151 5.94 0.06 17.38; C152 4.40 0.23 15.84; C153 4.54 1.49 16.52; C154 4.22 1.28 17.90; C155 3.88 -0.10 18.06; C156 3.99 -0.75 16.80; H157 4.51 0.06 14.78; H158 4.83 2.43 16.08; H159 4.23 2.03 18.67; H160 3.60 -0.57 18.99; H161 3.79 -1.79 16.58; C162 7.99 0.80 17.66; C163 8.03 -0.30 16.74; C164 7.53 -1.45 17.42; C165 7.20 -1.07 18.75; C166 7.48 0.33 18.90; H167 8.31 1.81 17.45; H168 8.45 -0.29 15.75; H169 7.45 -2.44 17.00; H170 6.80 -1.72 19.52; H171 7.33 0.91 19.79"}, "reactions": [{"sort": "exchange of its C₅H₅ with the face's O–H", "equation": "O–H* + RuCp₂ → O–Ru(C₅H₅)* + CpH", "reacting_bonds": {"where_the_path's_search_began": "at an OH bonded to one Si, with that group's own hydrogen", "bonds_to_form": ["H136–C152", "Ru151–O133"], "bonds_to_break": ["O133–H136"], "bonds_free_to_break_or_stay": ["Ru151–C152", "Ru151–C153", "Ru151–C154", "Ru151–C155", "Ru151–C156"]}, "outcome": "One saddle was found on the path.", "values": [{"quantity": "barrier, from the bound molecule to the highest saddle", "eV": {"r²SCAN+rVV10": 1.85, "HSE06-D3(BJ)": 2.01, "optB88-vdW": 1.67, "rev-vdW-DF2": 1.7, "ωB97M-V": 2.17}, "agreement": "The slab's 5 methods with dispersion span 0.50 eV, or 27% of r²SCAN+rVV10's value."}, {"quantity": "energy of the highest saddle, from the reactants apart", "eV": {"r²SCAN+rVV10": 1.16, "HSE06-D3(BJ)": 1.3, "optB88-vdW": 0.91, "rev-vdW-DF2": 1.15, "ωB97M-V": 1.41}, "agreement": "The slab's 5 methods with dispersion agree on the sign, and span 0.50 eV, or 43% of r²SCAN+rVV10's value."}, {"quantity": "reaction energy with all the products on the surface, from the reactants apart"}, {"quantity": "reaction energy with the by-product in the gas, from the reactants apart", "eV": {"r²SCAN+rVV10": 2.13, "HSE06-D3(BJ)": 2.15, "optB88-vdW": 1.77, "rev-vdW-DF2": 2.03, "ωB97M-V": 2.18}, "agreement": "The slab's 5 methods with dispersion agree on the sign, and span 0.41 eV, or 19% of r²SCAN+rVV10's value."}, {"quantity": "desorption energy of the by-product, which includes the surface's relaxation afterwards, with no barrier searched for"}], "states": [{"state": "the path's start", "is": "a minimum", "energy_eV": -0.63, "lengths_Å": {"H136–C152": 2.46, "Ru151–O133": 3.36, "O133–H136": 0.98, "Ru151–C152": 2.19, "Ru151–C153": 2.19, "Ru151–C154": 2.18, "Ru151–C155": 2.18, "Ru151–C156": 2.18}, "bonded_neighbours_Å": {"O133": "H136 0.98, Si85 1.62", "H136": "O133 0.98", "Ru151": "10 C at 2.18 to 2.19", "C152": "H157 1.08, C156 1.43, C153 1.43, Ru151 2.19", "C153": "H158 1.08, C154 1.43, C152 1.43, Ru151 2.19", "C154": "H159 1.08, C153 1.43, C155 1.43, Ru151 2.18", "C155": "H160 1.08, C156 1.43, C154 1.43, Ru151 2.18", "C156": "H161 1.08, C152 1.43, C155 1.43, Ru151 2.18"}, "bader_charges_e": {"O133": -1.5, "H136": 0.61, "Ru151": 0.64, "C152": -0.11, "C153": -0.13, "C154": -0.1, "C155": -0.11, "C156": -0.1, "sum over the atoms from the gas": 0.07}, "gap_eV": {"r²SCAN+rVV10": 3.87, "HSE06-D3(BJ)": 4.36}, "dipole_e_Å": -0.61}, {"state": "the saddle", "is": "a saddle", "energy_eV": 1.16, "lengths_Å": {"H136–C152": 1.12, "Ru151–O133": 2.85, "O133–H136": 1.95, "Ru151–C152": 2.42, "Ru151–C153": 2.22, "Ru151–C154": 2.19, "Ru151–C155": 2.19, "Ru151–C156": 2.21}, "angles_deg": {"O133–H136–C152": 152, "Ru151–C152–H136": 77, "H136–O133–Ru151": 57, "C152–Ru151–O133": 69, "C153–Ru151–O133": 83, "C154–Ru151–O133": 120, "C155–Ru151–O133": 130, "C156–Ru151–O133": 95}, "imaginary_wavenumber_per_cm": 140, "bonded_neighbours_Å": {"O133": "Si85 1.58", "H136": "C152 1.12", "Ru151": "10 C at 2.13 to 2.42", "C152": "H157 1.10, H136 1.12, C156 1.50, C153 1.50, Ru151 2.42", "C153": "H158 1.08, C154 1.40, C152 1.50, Ru151 2.22", "C154": "H159 1.08, C153 1.40, C155 1.44, Ru151 2.19", "C155": "H160 1.08, C156 1.40, C154 1.44, Ru151 2.19", "C156": "H161 1.08, C155 1.40, C152 1.50, Ru151 2.21"}, "bader_charges_e": {"O133": -1.58, "H136": 0.14, "Ru151": 0.8, "C152": -0.08, "C153": -0.11, "C154": -0.09, "C155": -0.09, "C156": -0.12}, "gap_eV": {"r²SCAN+rVV10": 2.1, "HSE06-D3(BJ)": 3.14}, "dipole_e_Å": 0.3}, {"state": "the path's end", "is": "a minimum", "energy_eV": 0.48, "lengths_Å": {"H136–C152": 1.08, "Ru151–O133": 2.17, "O133–H136": 2.49, "Ru151–C152": 2.75, "Ru151–C153": 2.28, "Ru151–C154": 2.17, "Ru151–C155": 2.13, "Ru151–C156": 2.22}, "bonded_neighbours_Å": {"O133": "Si85 1.59, Ru151 2.17", "H136": "C152 1.08", "Ru151": "9 C at 2.13 to 2.28, O133 2.17", "C152": "H136 1.08, H157 1.10, C156 1.51, C153 1.51", "C153": "H158 1.08, C154 1.40, C152 1.51, Ru151 2.28", "C154": "H159 1.08, C153 1.40, C155 1.44, Ru151 2.17", "C155": "H160 1.08, C156 1.42, C154 1.44, Ru151 2.13", "C156": "H161 1.08, C155 1.42, C152 1.51, Ru151 2.22"}, "bader_charges_e": {"O133": -1.52, "H136": 0.0, "Ru151": 0.91, "C152": 0.1, "C153": -0.1, "C154": -0.1, "C155": -0.1, "C156": -0.11}, "gap_eV": {"r²SCAN+rVV10": 2.76, "HSE06-D3(BJ)": 3.91}, "dipole_e_Å": -0.08}, {"state": "the surface after the step", "is": "a minimum", "lengths_Å": {"Ru151–O133": 1.91}, "bonded_neighbours_Å": {"O133": "Si85 1.62, Ru151 1.91", "Ru151": "O133 1.91, C162 2.10, C166 2.11, C163 2.12, C165 2.12, C164 2.13"}, "bader_charges_e": {"O133": -1.46, "Ru151": 0.72}, "gap_eV": {"r²SCAN+rVV10": 2.36, "HSE06-D3(BJ)": 3.6}, "band_edges_from_the_vacuum_eV": {"r²SCAN+rVV10": {"highest_filled": -5.05, "lowest_empty": -2.69}, "HSE06-D3(BJ)": {"highest_filled": -5.73, "lowest_empty": -2.13}}, "dipole_e_Å": -0.55}, {"state": "the leaving gas", "is": "a molecule of C₅H₆", "lengths_Å": {"H136–C152": 1.1}, "bonded_neighbours_Å": {"H136": "C152 1.10", "C152": "H136 1.10, H157 1.10, C153 1.50, C156 1.50", "C153": "H158 1.08, C154 1.35, C152 1.50", "C154": "H159 1.08, C153 1.35, C155 1.46", "C155": "H160 1.08, C156 1.35, C154 1.46", "C156": "H161 1.08, C155 1.35, C152 1.50"}, "bader_charges_e": {"H136": 0.03, "C152": 0.02, "C153": -0.05, "C154": -0.04, "C155": -0.04, "C156": -0.05}, "homo_lumo_gap_eV": {"r²SCAN+rVV10": 4.15, "HSE06-D3(BJ)": 5.0}}], "vibrations_at_its_top": {"method": "r²SCAN+rVV10, harmonic, with imaginary wavenumbers written as negative", "moving_atoms": "C10H11ORu", "zero_point_energy_less_the_reactants_eV": -0.01, "wavenumbers_per_cm": [3245, 3235, 3230, 3229, 3221, 3220, 3212, 3209, 3205, 2947, 2695, 1475, 1455, 1437, 1427, 1407, 1384, 1381, 1374, 1287, 1278, 1271, 1131, 1104, 1094, 1077, 1076, 1073, 1059, 1033, 1002, 963, 950, 946, 943, 930, 924, 902, 888, 867, 849, 842, 834, 829, 827, 814, 802, 758, 605, 598, 569, 452, 427, 398, 359, 346, 330, 327, 268, 223, 150, 103, 96, 85, 53, 39, 33, 29, -183]}, "positions_Å": {"the saddle": "Si85 1.56 2.16 13.09; O133 2.09 1.29 14.30; H136 0.65 0.55 15.39; Ru151 2.47 0.45 16.99; C152 0.13 0.40 16.37; C153 0.54 1.50 17.31; C154 0.98 0.95 18.52; C155 1.05 -0.48 18.37; C156 0.66 -0.81 17.07; H157 -0.94 0.38 16.10; H158 0.41 2.55 17.10; H159 1.25 1.50 19.41; H160 1.38 -1.17 19.14; H161 0.62 -1.81 16.65; C162 4.31 0.23 15.81; C163 4.32 -0.73 16.84; C164 4.23 -0.01 18.08; C165 4.24 1.40 17.79; C166 4.26 1.55 16.38; H167 4.24 -0.01 14.76; H168 4.33 -1.80 16.70; H169 4.22 -0.45 19.07; H170 4.19 2.20 18.51; H171 4.23 2.49 15.84", "the surface after the step": "Si85 1.54 2.21 13.03; O133 2.02 1.41 14.34; Ru151 2.83 0.80 15.96; C162 4.65 -0.14 16.44; C163 3.56 -0.95 16.90; C164 2.82 -0.18 17.85; C165 3.44 1.10 17.97; C166 4.57 1.13 17.10; H167 5.40 -0.43 15.72; H168 3.32 -1.94 16.55; H169 1.91 -0.48 18.34; H170 3.08 1.92 18.57; H171 5.24 1.96 16.94"}}, {"sort": "exchange of its C₅H₅ with the face's N–H", "equation": "N–H* + RuCp₂ → N–Ru(C₅H₅)* + CpH", "reacting_bonds": {"where_the_path's_search_began": "at an NH bonded to two Si, with that group's own hydrogen", "bonds_to_form": ["H127–C162", "Ru151–N103"], "bonds_to_break": ["N103–H127"], "bonds_free_to_break_or_stay": ["Ru151–C162", "Ru151–C163", "Ru151–C164", "Ru151–C165", "Ru151–C166"]}, "outcome": "Two saddles were found on the path.", "doubts": ["Some of these results are doubtful; see the notes after them."], "values": [{"quantity": "barrier, from the bound molecule to the highest saddle", "eV": {"r²SCAN+rVV10": 2.82, "HSE06-D3(BJ)": 2.84, "optB88-vdW": 2.62, "rev-vdW-DF2": 2.75, "ωB97M-V": 2.86}, "agreement": "The slab's 5 methods with dispersion span 0.24 eV, or 9% of r²SCAN+rVV10's value."}, {"quantity": "energy of the highest saddle, from the reactants apart", "eV": {"r²SCAN+rVV10": 2.13, "HSE06-D3(BJ)": 2.13, "optB88-vdW": 1.86, "rev-vdW-DF2": 2.2, "ωB97M-V": 2.1}, "agreement": "The slab's 5 methods with dispersion agree on the sign, and span 0.34 eV, or 16% of r²SCAN+rVV10's value."}, {"quantity": "reaction energy with all the products on the surface, from the reactants apart"}, {"quantity": "reaction energy with the by-product in the gas, from the reactants apart", "eV": {"r²SCAN+rVV10": 2.21, "HSE06-D3(BJ)": 2.16, "optB88-vdW": 2.01, "rev-vdW-DF2": 2.21, "ωB97M-V": 2.21}, "agreement": "The slab's 5 methods with dispersion agree on the sign, and span 0.20 eV, or 9% of r²SCAN+rVV10's value."}, {"quantity": "desorption energy of the by-product, which includes the surface's relaxation afterwards, with no barrier searched for"}], "notes": ["Where two minima follow each other on the path, the saddle between them wasn't located. They can differ in conformation or in bonding."], "states": [{"state": "saddle 2", "is": "a saddle", "energy_eV": 2.13, "lengths_Å": {"H127–C162": 1.1, "Ru151–N103": 2.62, "N103–H127": 4.56, "Ru151–C162": 3.72, "Ru151–C163": 4.55, "Ru151–C164": 4.41, "Ru151–C165": 3.43, "Ru151–C166": 2.84}, "angles_deg": {"N103–H127–C162": 103, "Ru151–C162–H127": 70, "H127–N103–Ru151": 50, "C162–Ru151–N103": 100, "C163–Ru151–N103": 118, "C164–Ru151–N103": 128, "C165–Ru151–N103": 121, "C166–Ru151–N103": 101}, "imaginary_wavenumber_per_cm": 29, "bonded_neighbours_Å": {"N103": "Si93 1.67, Si67 1.70", "H127": "C162 1.10", "Ru151": "C153 2.10, C154 2.10, C155 2.11, C152 2.12, C156 2.14, O141 2.16", "C162": "H127 1.10, H167 1.10, C163 1.49, C166 1.50", "C163": "H168 1.08, C164 1.35, C162 1.49", "C164": "H169 1.08, C163 1.35, C165 1.45", "C165": "H170 1.08, C166 1.36, C164 1.45", "C166": "H171 1.08, C165 1.36, C162 1.50"}, "bader_charges_e": {"N103": -2.25, "H127": 0.04, "Ru151": 0.78, "C162": 0.02, "C163": -0.06, "C164": -0.04, "C165": -0.03, "C166": -0.08}, "gap_eV": {"r²SCAN+rVV10": 2.22, "HSE06-D3(BJ)": 3.33}, "dipole_e_Å": -0.5, "other_bonds_since_the_reactants": "O141–Ru151 formed"}, {"state": "the path's end", "is": "a minimum", "lengths_Å": {"H127–C162": 1.1, "Ru151–N103": 2.27, "N103–H127": 5.36, "Ru151–C162": 5.75, "Ru151–C163": 5.89, "Ru151–C164": 5.62, "Ru151–C165": 5.28, "Ru151–C166": 5.34}, "bonded_neighbours_Å": {"N103": "Si93 1.68, Si67 1.70, Ru151 2.27", "H127": "C162 1.10", "Ru151": "C155 2.09, C152 2.10, C154 2.11, C153 2.12, C156 2.13, O141 2.16, N103 2.27", "C162": "H167 1.10, H127 1.10, C163 1.49, C166 1.50", "C163": "H168 1.08, C164 1.35, C162 1.49", "C164": "H169 1.08, C163 1.35, C165 1.46", "C165": "H170 1.08, C166 1.35, C164 1.46", "C166": "H171 1.08, C165 1.35, C162 1.50"}, "bader_charges_e": {"N103": -2.24, "H127": 0.03, "Ru151": 0.77, "C162": 0.01, "C163": -0.05, "C164": -0.04, "C165": -0.04, "C166": -0.05}, "gap_eV": {"r²SCAN+rVV10": 2.07, "HSE06-D3(BJ)": 3.37}, "dipole_e_Å": -0.76, "other_bonds_since_the_reactants": "O141–Ru151 formed"}, {"state": "the surface after the step", "is": "a minimum", "lengths_Å": {"Ru151–N103": 2.27}, "bonded_neighbours_Å": {"N103": "Si93 1.68, Si67 1.70, Ru151 2.27", "Ru151": "C155 2.08, C152 2.10, C154 2.11, C153 2.12, C156 2.13, O141 2.15, N103 2.27"}, "bader_charges_e": {"N103": -2.24, "Ru151": 0.78}, "gap_eV": {"r²SCAN+rVV10": 2.06, "HSE06-D3(BJ)": 3.36}, "band_edges_from_the_vacuum_eV": {"r²SCAN+rVV10": {"highest_filled": -5.04, "lowest_empty": -2.98}, "HSE06-D3(BJ)": {"highest_filled": -5.81, "lowest_empty": -2.45}}, "dipole_e_Å": -0.73, "other_bonds_since_the_reactants": "O141–Ru151 formed"}], "notes_on_the_results": {"doubts": ["Intermediate 2 lies 0.87 eV above intermediate 1. No path up to it was converged, so a higher saddle may lie there.", "Another proposed path, which might be lower, came to nothing in DFT. It reacted in another way first."]}}], "rates": {"about": "Rates are by transition-state theory, from each named method's energies on r²SCAN+rVV10's structures, with a value for each temperature. The spread is the range of the methods' logarithms. rev-vdW-DF2 and optB88-vdW are close kin, so their agreement shows little. Gases are ideal, with their translation, rigid rotation, symmetry number and spin. Calculated vibrations are r²SCAN+rVV10's harmonic ones, of the whole molecule and of the surface's light atoms that it engages. A small imaginary one counts as real, and any under 50 cm⁻¹ is raised to that. Estimated vibrations come from a rule of ours, which turns a gas's rigid motions into soft vibrations and is fitted to calculated ones, so their prefactors are only typical ones. On 919 calculated states, most of them outside that fit, it misses the free energy's thermal part by 12% on average (about 13-fold in a rate at 280 °C), and by far more with bulky ligands, so it's shifted to match a like calculated state where there is one. Every site is taken to cover 0.2 nm², to match the calculated one, to ignore its neighbours and to trap each molecule that strikes it while it's empty. Desorption follows from that by detailed balance. “At once” marks a constant over kT/h, about 10¹³ s⁻¹, where this theory fails and no spread is given. A reaction's rate is how fast an unreacted site is converted for good, if that were its only reaction. A product can fall back until its by-product leaves, or until a further step uses it up, which is assumed to take a second. Only the time that a site spends unreacted is counted, so a rate can exceed that step's. The rate includes the wait for a molecule, so it can't exceed the collisions, and methods that all reach that limit may still differ on the barrier. Tunnelling, other conformers and a weakly bound molecule's free gliding are left out, so the spread isn't the whole error. These are single steps on an ideal face, and not rates of growth.", "celsius": [150, 250, 350, 450], "gas_pressure_Pa": 10, "log10_collisions_with_a_site_per_second": [4.2, 4.2, 4.1, 4.1], "the_whole_molecule": {"vibrations": "calculated", "entropy_of_adsorption_J_per_mol_K_at_250_C_and_1_bar": -168, "desorption": {"log10_prefactor_per_second_at_250_C": 16.7, "arrhenius_activation_energy_eV_at_250_C": {"r²SCAN+rVV10": 0.56, "rev-vdW-DF2": 0.42, "optB88-vdW": 0.64, "HSE06-D3(BJ)": 0.59, "ωB97M-V": 0.64}, "log10_rate_constant_per_second": {"r²SCAN+rVV10": [10.1, 11.3, 12.2, 12.8], "rev-vdW-DF2": [11.7, 12.6, "at once", "at once"], "optB88-vdW": [9.1, 10.6, 11.5, 12.2], "HSE06-D3(BJ)": [9.7, 11.0, 11.9, 12.6], "ωB97M-V": [9.1, 10.6, 11.6, 12.2], "spread": [2.6, 2.0, null, null]}}, "log10_share_of_sites_taken_if_it_did_not_react": {"r²SCAN+rVV10": [-5.8, -7.2, -8.1, -8.7], "rev-vdW-DF2": [-7.4, -8.5, -9.1, -9.6], "optB88-vdW": [-4.9, -6.4, -7.4, -8.1], "HSE06-D3(BJ)": [-5.5, -6.9, -7.8, -8.5], "ωB97M-V": [-4.9, -6.4, -7.4, -8.1], "spread": [2.5, 2.1, 1.7, 1.5]}}, "reactions": [{"equation": "O–H* + RuCp₂ → O–Ru(C₅H₅)* + CpH", "vibrations": "calculated", "over_its_transition_state_from_the_bound_molecule": {"log10_prefactor_per_second_at_250_C": 12.6, "arrhenius_activation_energy_eV_at_250_C": {"r²SCAN+rVV10": 1.8, "rev-vdW-DF2": 1.66, "optB88-vdW": 1.63, "HSE06-D3(BJ)": 1.97, "ωB97M-V": 2.13}, "log10_rate_constant_per_second": {"r²SCAN+rVV10": [-8.9, -4.7, -2.0, 0.1], "rev-vdW-DF2": [-7.1, -3.3, -0.8, 1.1], "optB88-vdW": [-6.8, -3.1, -0.6, 1.3], "HSE06-D3(BJ)": [-10.8, -6.4, -3.3, -1.1], "ωB97M-V": [-12.7, -7.9, -4.6, -2.2], "spread": [5.9, 4.8, 4.0, 3.5]}}, "log10_reverse_rate_constant_per_second": {"r²SCAN+rVV10": [5.8, 7.2, 8.2, 8.9], "rev-vdW-DF2": [6.7, 8.0, 8.8, 9.5], "optB88-vdW": [6.1, 7.5, 8.5, 9.1], "HSE06-D3(BJ)": [6.6, 7.9, 8.8, 9.4], "ωB97M-V": [5.5, 7.0, 8.0, 8.8], "spread": [1.2, 1.0, 0.8, 0.7]}, "desorption_of_its_by_product": {"log10_prefactor_per_second_at_250_C": 19.0, "arrhenius_activation_energy_eV_at_250_C": {"r²SCAN+rVV10": 1.51, "rev-vdW-DF2": 1.35, "optB88-vdW": 1.38, "HSE06-D3(BJ)": 1.33, "ωB97M-V": 1.34}, "log10_rate_constant_per_second": {"r²SCAN+rVV10": [0.9, 4.4, 6.7, 8.4], "rev-vdW-DF2": [2.9, 6.0, 8.1, 9.5], "optB88-vdW": [2.6, 5.7, 7.8, 9.3], "HSE06-D3(BJ)": [3.1, 6.2, 8.2, 9.7], "ωB97M-V": [3.0, 6.1, 8.1, 9.6], "spread": [2.2, 1.8, 1.5, 1.3]}}, "log10_chance_that_a_colliding_molecule_reacts_before_it_leaves": {"r²SCAN+rVV10": [-23.7, -18.9, -15.7, -13.4], "rev-vdW-DF2": [-22.5, -18.0, -14.9, -12.9], "optB88-vdW": [-19.5, -15.5, -12.8, -11.2], "HSE06-D3(BJ)": [-24.0, -19.1, -15.9, -13.9], "ωB97M-V": [-24.3, -19.4, -16.4, -14.5], "spread": [4.8, 3.9, 3.6, 3.3]}, "log10_rate_per_site_per_second_if_it_were_the_only_reaction": {"r²SCAN+rVV10": [-19.5, -14.7, -11.5, -9.3], "rev-vdW-DF2": [-18.3, -13.8, -10.8, -8.8], "optB88-vdW": [-15.2, -11.3, -8.7, -7.1], "HSE06-D3(BJ)": [-19.7, -14.9, -11.8, -9.8], "ωB97M-V": [-20.1, -15.3, -12.3, -10.4], "spread": [4.9, 4.0, 3.6, 3.3]}}, {"equation": "N–H* + RuCp₂ → N–Ru(C₅H₅)* + CpH", "vibrations": "calculated and estimated", "over_its_transition_state_from_the_bound_molecule": {"log10_prefactor_per_second_at_250_C": 12.6, "log10_rate_constant_per_second": {"r²SCAN+rVV10": [-20.4, -14.1, -9.8, -6.7], "rev-vdW-DF2": [-19.6, -13.4, -9.2, -6.2], "optB88-vdW": [-18.1, -12.2, -8.2, -5.4], "HSE06-D3(BJ)": [-20.7, -14.4, -10.0, -6.9], "ωB97M-V": [-21.0, -14.6, -10.2, -7.0], "spread": [2.9, 2.4, 2.0, 1.6]}}, "log10_rate_per_site_per_second_if_it_were_the_only_reaction": {"r²SCAN+rVV10": [-26.2, -21.3, -17.9, -15.4], "rev-vdW-DF2": [-27.0, -21.9, -18.4, -15.8], "optB88-vdW": [-23.0, -18.6, -15.6, -13.5], "HSE06-D3(BJ)": [-26.2, -21.2, -17.8, -15.4], "ωB97M-V": [-25.9, -21.0, -17.6, -15.2], "spread": [4.0, 3.3, 2.8, 2.3]}}]}, "notes_on_the_results": {"doubts": ["The crystal's own narrow channels run straight through the slab, to its held back. Its lowest empty level lies at its back."]}, "run_times": ["placing of the adsorbate's starts, by geometry alone: 10 s on 4 vCPUs (Intel Xeon).", "relaxations with a learned potential, and not DFT, 2 runs (171 atoms): 2 to 60 s each on one shared H100.", "anneals by molecular dynamics, and relaxations with a learned potential, and not DFT, 4 runs (160 to 171 atoms): 37 to 72 s each on one shared H100.", "search for poses with the learned potential PET-MAD-S 1.6.0 and D3 (171 atoms): 1,508 s on 16 vCPUs (AMD EPYC).", "r²SCAN+rVV10 relaxation, with the learned potential PET-MAD choosing the steps, 17 runs (150 to 171 atoms): 42 to 244 s each on 16 vCPUs (AMD EPYC, Intel Xeon).", "r²SCAN+rVV10 single point, with a search for lower electronic states, 23 runs (150 to 171 atoms): 42 to 600 s each on 16 vCPUs (AMD EPYC, Intel Xeon).", "r²SCAN+rVV10 relaxation of a molecule in the DFT code, with the learned potential PET-MAD choosing the steps, 4 runs (11 to 21 atoms): 23 to 116 s each on 8 vCPUs (AMD EPYC, Intel Xeon).", "r²SCAN+rVV10 single point of a molecule in the DFT code, with a search for lower electronic states, 4 runs (11 to 21 atoms): 37 to 126 s each on 8 vCPUs (AMD EPYC, Intel Xeon).", "search for the step's paths with the learned potential PET-MAD and D3(BJ), 2 runs (171 atoms): 4,163 to 4,926 s each on 32 vCPUs (AMD EPYC, Intel Xeon).", "first guesses at the step's saddles with the learned potential PET-MAD and D3(BJ), 2 runs (171 atoms): 495 to 817 s each on 16 vCPUs (AMD EPYC, Intel Xeon).", "searches for saddles and their ends with a learned potential, and not DFT, 6 runs (171 atoms): 15 to 1,104 s each on one shared H100.", "turning groups about their bonds, with no energies, 2 runs: 3 to 5 s each on 4 vCPUs (AMD EPYC).", "checks of the proposed structures with the learned potential PET-MAD and D3(BJ), 2 runs (171 atoms): 270 to 393 s each on 8 vCPUs (Intel Xeon).", "r²SCAN+rVV10 search for saddles and their ends in the DFT code, with the learned potential PET-MAD choosing the steps, 3 runs (171 atoms): 1,009 to 9,594 s each on 32 vCPUs (AMD EPYC, Intel Xeon).", "rev-vdW-DF2 single point of a molecule in the DFT code, with a search for lower electronic states, 4 runs (11 to 21 atoms): 24 to 231 s each on 8 vCPUs (AMD EPYC, Intel Xeon).", "optB88-vdW single point of a molecule in the DFT code, with a search for lower electronic states, 4 runs (11 to 21 atoms): 28 to 232 s each on 8 vCPUs (AMD EPYC, Intel Xeon).", "HSE06-D3(BJ) single point of a molecule in the DFT code, with a search for lower electronic states (21 atoms): 12 s on one H200.", "ωB97M-V single point of a molecule in the DFT code, with a search for lower electronic states (21 atoms): 16 s on one H200.", "HSE06-D3(BJ) single point of a molecule in the DFT code, with a search for lower electronic states, 3 runs (11 atoms): 32 to 228 s each on 8 vCPUs (AMD EPYC, Intel Xeon).", "ωB97M-V single point of a molecule in the DFT code, with a search for lower electronic states, 3 runs (11 atoms): 72 to 312 s each on 8 vCPUs (AMD EPYC, Intel Xeon).", "rev-vdW-DF2 single point, with a search for lower electronic states, 2 runs (150 to 171 atoms): 41 to 313 s each on 16 vCPUs (AMD EPYC, Intel Xeon).", "optB88-vdW single point, with a search for lower electronic states, 2 runs (150 to 171 atoms): 40 to 51 s each on 16 vCPUs (AMD EPYC).", "HSE06-D3(BJ) single point, with a search for lower electronic states (150 atoms): 17 s on one H200.", "ωB97M-V single point, with a search for lower electronic states (150 atoms): 26 s on one H200.", "rev-vdW-DF2 single points on 4 structures in the DFT code, with a search for lower electronic states, 2 runs (171 atoms): 206 to 234 s each on 16 vCPUs (AMD EPYC).", "optB88-vdW single points on 4 structures in the DFT code, with a search for lower electronic states, 2 runs (171 atoms): 221 to 243 s each on 16 vCPUs (AMD EPYC).", "HSE06-D3(BJ) single points on 4 structures in the DFT code, with a search for lower electronic states, 2 runs (171 atoms): 1,289 to 1,415 s each on 16 vCPUs (AMD EPYC).", "a run of the DFT code that needed more memory, 4 runs (160 to 171 atoms): 601 to 3,811 s each on 16 vCPUs (AMD EPYC).", "ωB97M-V single points on 4 structures in the DFT code, with a search for lower electronic states, 2 runs (171 atoms): 3,185 to 4,474 s each on 32 vCPUs (AMD EPYC, Intel Xeon).", "rev-vdW-DF2 single points on 5 structures in the DFT code, with a search for lower electronic states (171 atoms): 411 s on 16 vCPUs (AMD EPYC).", "optB88-vdW single points on 5 structures in the DFT code, with a search for lower electronic states (171 atoms): 414 s on 16 vCPUs (AMD EPYC).", "HSE06-D3(BJ) single points on 5 structures in the DFT code, with a search for lower electronic states (171 atoms): 1,668 s on 16 vCPUs (AMD EPYC).", "ωB97M-V single points on 5 structures in the DFT code, with a search for lower electronic states (171 atoms): 4,256 s on 32 vCPUs (AMD EPYC).", "r²SCAN+rVV10 force constants by finite differences in the DFT code, 12 runs (150 to 171 atoms): 175 to 1,849 s each on 16 vCPUs (AMD EPYC, Intel Xeon).", "r²SCAN+rVV10 force constants by finite differences in the DFT code, 2 runs (11 to 21 atoms): 819 to 1,703 s each on 8 vCPUs (AMD EPYC, Intel Xeon).", "HSE06-D3(BJ) single point, with a search for lower electronic states (171 atoms): 278 s on 16 vCPUs (AMD EPYC).", "ωB97M-V single point, with a search for lower electronic states (171 atoms): 2,252 s on 32 vCPUs (Intel Xeon)."]}